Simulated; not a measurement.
{"formula": "CaPb3I2Br6", "space_group": "C2/m", "property": "relaxed structure and formation energy", "method": {"name": "r²SCAN+rVV10", "program": "dft"}, "notes": ["A learned potential took the relaxation's first steps, and DFT finished it. No distortion of lower symmetry was looked for, except any that an order of spins or orbitals brings, so the crystal may be unstable against one.", "The values with spin–orbit coupling rest on a further run, with no atom moved. All the others leave it out. In our tests on four compounds of Pb, formation energies lay 0.12 eV per atom below measured enthalpies on average without the coupling, and 0.03 below with it.", "The hull is built from a list of measured and predicted phases of these elements, in the same method. Most of those were relaxed by a learned potential and then loosely by DFT, which in a few left the potential's cell as it was.", "Without spin–orbit coupling, which lowers free atoms of Tl, Pb, Bi and Po, the cohesive energy is too high.", "A label such as Pb1 counts that element's sites, in the structure's order.", "The formation energy is relative to fcc Ca, fcc Pb, solid I₂ and solid Br₂.", "Our list of phases has no other structure of this formula, so none was compared.", "Without spin–orbit coupling, the gap in r²SCAN+rVV10 of a halide of Tl or Pb is typically about 10% too narrow.", "With spin–orbit coupling a gap in r²SCAN+rVV10 is usually too narrow, so it needn't be nearer the real one than the gap without."], "structure": {"cell": {"a": 15.416, "b": 8.593, "c": 6.77, "beta": 93.35}, "sites": [["Ca", "2a", 0, 0, 0], ["Pb", "2d", 0, 0.5, 0.5], ["Pb", "4e", 0.25, 0.25, 0], ["I", "4i", 0.3184, 0, 0.6984], ["Br", "4i", 0.162, 0, 0.2331], ["Br", "8j", 0.077, 0.2403, 0.7603]], "relaxed_in": "r²SCAN+rVV10", "before_relaxation": {"source": "a calculated one from the Alexandria database", "space_group": "C2/m", "cell": {"a": 15.56, "b": 8.761, "c": 6.949, "beta": 93.68}, "sites": [["Ca", "2a", 0, 0, 0], ["Pb", "2d", 0, 0.5, 0.5], ["Pb", "4e", 0.25, 0.25, 0], ["I", "4i", 0.3202, 0, 0.7066], ["Br", "4i", 0.1635, 0, 0.2251], ["Br", "8j", 0.0758, 0.2418, 0.764]]}}, "values": {"formation_energy_eV_per_atom": -1.24, "energy_above_hull_meV_per_atom": 47, "cohesive_energy_eV_per_atom": 3.18, "band_gap_eV": 2.98, "gap_is_direct": false, "least_direct_gap_eV": 3.03, "density_g_per_cm3": 5.17, "volume_Å3_per_atom": 37.3, "magnetic_order": "none", "formation_energy_with_spin_orbit_eV_per_atom": -1.17, "band_gap_with_spin_orbit_eV": 2.22, "least_direct_gap_with_spin_orbit_eV": 2.29, "dimensions_of_bonding": 3, "is_polar": false, "nearest_neighbours_Å": {"Ca–Br": 2.88, "Pb–Br": 3.03, "Pb–I": 3.17}, "neighbours": {"Ca": "6 Br (2 at 2.88 and 4 at 2.92 Å) [CaBr₆ octahedron, angles 86 to 94°]", "Pb1": "4 Br at 3.04 Å and 2 I at 3.17 Å [PbBr₄I₂ octahedron, angles 85 to 95°]", "Pb2": "4 Br (2 at 3.03 and 2 at 3.04 Å) and 2 I at 3.19 Å [PbBr₄I₂ octahedron, angles 82 to 98°]", "I": "3 Pb (1 at 3.17 and 2 at 3.19 Å)", "Br1": "1 Ca at 2.88 Å and 2 Pb at 3.03 Å", "Br2": "1 Ca at 2.92 Å and 2 Pb at 3.04 Å"}, "lowest_mixture_of_other_formulas": [{"formula": "PbIBr", "space_group": "Pnma", "share_of_atoms": 0.5, "formation_energy_eV_per_atom": -0.896, "structure_is_from": "the Materials Project"}, {"formula": "PbBr2", "space_group": "Pnma", "share_of_atoms": 0.25, "formation_energy_eV_per_atom": -1.055, "structure_is_from": "the Materials Project"}, {"formula": "CaBr2", "space_group": "R-3m", "share_of_atoms": 0.25, "formation_energy_eV_per_atom": -2.298, "structure_is_from": "Alexandria"}], "energy_above_that_mixture_meV_per_atom": 47}, "notes_on_the_results": {"notes": ["Through its 6 Br, Ca shares edges with 4 Pb, and corners with 4 Pb. Through its 2 I and 4 Br, Pb1 shares corners with 4 Ca and 8 Pb (Pb–Br/I–Pb 126 to 127°). Through its 2 I and 4 Br, Pb2 shares edges with 2 Ca and 2 Pb, and corners with 4 Pb (Pb–Br/I–Pb 126 to 127°).", "The CaBr₂ in the mixture lies 7 meV per atom below a measured form, which is in space group Pnnm (COD 4031227).", "No moments survive from a start with parallel spins.", "The band gap is indirect, from a point near k = (0.33, 0.36, 0.07) to Γ. The least direct gap lies at the zone-boundary point k = (0.5, 0.5, 0). Here k is in the reciprocal axes of the conventional cell."], "on_the_method": {"known_error": "On compounds with a large volume per atom in our tests, it missed measured formation enthalpies by 0.06 eV per atom and volumes by 1.7% on average. Its competing phases and elements may have used any of our builds. Put on one zero, their energies agreed within 0.13 meV per atom in nine of ten, but about one magnetic run in fifty ended in another state."}}, "run_times": {"relaxation_and_ground_state": ["The learned potential PET-MAD, first guess at the structure, which DFT may not use (12 atoms): 7 s on 4 vCPUs (AMD EPYC).", "r²SCAN+rVV10 single point, 2 runs (12 atoms): 10 s (18 k-points) and 27 s (24 k-points, spin-polarised) on 4 vCPUs (Intel Xeon).", "r²SCAN+rVV10 relaxation, 2 runs (12 atoms): 12 s (24 k-points, 7 steps) and 18 s (90 k-points, 2 steps) on 16 vCPUs (Intel Xeon).", "r²SCAN+rVV10 single point with band energies, 3 runs (12 atoms, 24 k-points): from 13 s to 20 s (both of those: bands at 65 k-points) on 16 vCPUs (Intel Xeon), summing to 48 s.", "r²SCAN+rVV10+SOC single point with band energies, 2 runs (12 atoms, 18 k-points): 21 s (with a search for the band edges over many further k-points) and 24 s (bands at 11 k-points) on 16 vCPUs (Intel Xeon).", "Together these used 36 vCPU-minutes."]}}